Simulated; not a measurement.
{"series": "on several surfaces: first SiHCl₃ binds at X–H and loses Cl as HCl; and in this step NH₃ replaces the grafted group's Cl with NH₂, releasing HCl", "what_changes": "the surface", "about": "These values are gathered from the members' own records, and the series may have further members that aren't given here. A pair of members is compared in the methods that have both. The methods disagree on it if two put it in opposite orders, each by more than any stated margin, and it's otherwise too close to tell if one is within that margin. Signs are counted likewise. A percentage is null where the mean size is within the margin. Agreement between methods doesn't show that they're right.", "quantities": [{"quantity": "the barrier from the lowest earlier minimum on the surface to the saddle, in eV", "methods_and_checks": ["Plane-wave PAW DFT on slabs in the DFT code, with no zero-point terms. A learned potential proposed the structures, r²SCAN+rVV10 converged them, and any other method is a single point on those. This sort of step missed our check against measurements. Against 4 measured apparent activation energies, of silanes with silica's OH and of water with Al–CH₃, with zero-point terms added, r²SCAN+rVV10 was off by 0.27 eV on average (31% of their mean size), and too low in 2. On the same structures the error was 0.26 eV (30%) in HSE06-D3(BJ), 0.28 eV (33%) in rev-vdW-DF2, 0.48 eV (56%) in RPBE. Of 5 differences over 0.3 eV between those cases, r²SCAN+rVV10 had the right sign in 3, and was off by 0.45 eV (55%) on average. One reference was measured in supercritical CO₂, and one is our slope through two measured rates. No barrier of a metal precursor, or on a nitride, was checked. As a rough test of energies, one molecule's ligand exchanges in r²SCAN+rVV10 released this share of a whole cycle's measured heat, which includes the film's condensation: 72% for Al₂O₃. RPBE has no dispersion term, so can put a state that dispersion binds, as it does a large adsorbed molecule, far too high. The methods' agreement is therefore also counted without it. A value “on a cluster” is a hybrid's on the slab, corrected to the named method on a cluster that is cut from it, and so isn't independent of that hybrid's."], "members": [{"member": "α-cristobalite SiO₂(101) with 4.9 single silanols per nm²", "r²SCAN+rVV10": 0.49, "CCSD(T) on a cluster": 0.64, "HSE06-D3(BJ)": 0.53, "rev-vdW-DF2": 0.43, "RPBE": 0.67, "ωB97M-V": 0.67}, {"member": "β-Si₃N₄(0001) with 6.0 NH₂ and 6.0 NH per nm²", "r²SCAN+rVV10": 0.46, "CCSD(T) on a cluster": 0.52, "HSE06-D3(BJ)": 0.49, "rev-vdW-DF2": 0.41, "RPBE": 0.32, "ωB97M-V": 0.54}], "agreement": {"margin": 0.03, "all methods but CCSD(T) on a cluster and RPBE": {"on_each_member's_sign": {"agree": 2, "disagree": 0}, "on_each_pair's_order": {"agree": 0, "disagree": 0, "too_close_to_tell": 1}}, "all methods": {"on_each_member's_sign": {"agree": 2, "disagree": 0}, "on_each_pair's_order": {"agree": 0, "disagree": 0, "too_close_to_tell": 1}}, "HSE06-D3(BJ) against r²SCAN+rVV10": {"on_each_member's_sign": {"agree": 2, "disagree": 0}, "on_each_pair's_order": {"agree": 0, "disagree": 0, "too_close_to_tell": 1}, "mean_difference": 0.035, "mean_absolute_difference_as_percent_of_the_mean_size": 7.4, "mean_absolute_difference_in_changes_between_members_as_percent_of_their_mean_size": null}, "rev-vdW-DF2 against r²SCAN+rVV10": {"on_each_member's_sign": {"agree": 2, "disagree": 0}, "on_each_pair's_order": {"agree": 0, "disagree": 0, "too_close_to_tell": 1}, "mean_difference": -0.055, "mean_absolute_difference_as_percent_of_the_mean_size": 11.6, "mean_absolute_difference_in_changes_between_members_as_percent_of_their_mean_size": null}, "ωB97M-V against r²SCAN+rVV10": {"on_each_member's_sign": {"agree": 2, "disagree": 0}, "on_each_pair's_order": {"agree": 0, "disagree": 0, "too_close_to_tell": 1}, "mean_difference": 0.13, "mean_absolute_difference_as_percent_of_the_mean_size": 27.4, "mean_absolute_difference_in_changes_between_members_as_percent_of_their_mean_size": null}, "CCSD(T) on a cluster against r²SCAN+rVV10": {"on_each_member's_sign": {"agree": 2, "disagree": 0}, "on_each_pair's_order": {"agree": 0, "disagree": 0, "too_close_to_tell": 1}, "mean_difference": 0.105, "mean_absolute_difference_as_percent_of_the_mean_size": 22.1, "mean_absolute_difference_in_changes_between_members_as_percent_of_their_mean_size": null}, "RPBE against r²SCAN+rVV10": {"on_each_member's_sign": {"agree": 2, "disagree": 0}, "on_each_pair's_order": {"agree": 0, "disagree": 0, "too_close_to_tell": 1}, "mean_difference": 0.02, "mean_absolute_difference_as_percent_of_the_mean_size": 33.7, "mean_absolute_difference_in_changes_between_members_as_percent_of_their_mean_size": null}}}, {"quantity": "the largest rise on the whole way from the reactants to the products, any desorption included, in eV", "methods_and_checks": ["Plane-wave PAW DFT on slabs in the DFT code, with no zero-point terms. A learned potential proposed the structures, r²SCAN+rVV10 converged them, and any other method is a single point on those. This sort of step missed our check against measurements. Against 4 measured apparent activation energies, of silanes with silica's OH and of water with Al–CH₃, with zero-point terms added, r²SCAN+rVV10 was off by 0.27 eV on average (31% of their mean size), and too low in 2. On the same structures the error was 0.26 eV (30%) in HSE06-D3(BJ), 0.28 eV (33%) in rev-vdW-DF2, 0.48 eV (56%) in RPBE. Of 5 differences over 0.3 eV between those cases, r²SCAN+rVV10 had the right sign in 3, and was off by 0.45 eV (55%) on average. One reference was measured in supercritical CO₂, and one is our slope through two measured rates. No barrier of a metal precursor, or on a nitride, was checked. As a rough test of energies, one molecule's ligand exchanges in r²SCAN+rVV10 released this share of a whole cycle's measured heat, which includes the film's condensation: 72% for Al₂O₃. RPBE has no dispersion term, so can put a state that dispersion binds, as it does a large adsorbed molecule, far too high. The methods' agreement is therefore also counted without it. A value “on a cluster” is a hybrid's on the slab, corrected to the named method on a cluster that is cut from it, and so isn't independent of that hybrid's."], "members": [{"member": "α-cristobalite SiO₂(101) with 4.9 single silanols per nm²", "r²SCAN+rVV10": 0.93, "CCSD(T) on a cluster": 0.79, "HSE06-D3(BJ)": 0.91, "rev-vdW-DF2": 0.81, "RPBE": 0.67, "ωB97M-V": 0.86}, {"member": "β-Si₃N₄(0001) with 6.0 NH₂ and 6.0 NH per nm²", "r²SCAN+rVV10": 0.92, "CCSD(T) on a cluster": 0.77, "HSE06-D3(BJ)": 0.94, "rev-vdW-DF2": 0.83, "RPBE": 0.58, "ωB97M-V": 0.82}], "agreement": {"margin": 0.03, "all methods but CCSD(T) on a cluster and RPBE": {"on_each_member's_sign": {"agree": 2, "disagree": 0}, "on_each_pair's_order": {"agree": 0, "disagree": 0, "too_close_to_tell": 1}}, "all methods": {"on_each_member's_sign": {"agree": 2, "disagree": 0}, "on_each_pair's_order": {"agree": 0, "disagree": 0, "too_close_to_tell": 1}}, "HSE06-D3(BJ) against r²SCAN+rVV10": {"on_each_member's_sign": {"agree": 2, "disagree": 0}, "on_each_pair's_order": {"agree": 0, "disagree": 0, "too_close_to_tell": 1}, "mean_difference": 0.0, "mean_absolute_difference_as_percent_of_the_mean_size": 2.2, "mean_absolute_difference_in_changes_between_members_as_percent_of_their_mean_size": null}, "rev-vdW-DF2 against r²SCAN+rVV10": {"on_each_member's_sign": {"agree": 2, "disagree": 0}, "on_each_pair's_order": {"agree": 0, "disagree": 0, "too_close_to_tell": 1}, "mean_difference": -0.105, "mean_absolute_difference_as_percent_of_the_mean_size": 11.4, "mean_absolute_difference_in_changes_between_members_as_percent_of_their_mean_size": null}, "ωB97M-V against r²SCAN+rVV10": {"on_each_member's_sign": {"agree": 2, "disagree": 0}, "on_each_pair's_order": {"agree": 0, "disagree": 0, "too_close_to_tell": 1}, "mean_difference": -0.085, "mean_absolute_difference_as_percent_of_the_mean_size": 9.2, "mean_absolute_difference_in_changes_between_members_as_percent_of_their_mean_size": null}, "CCSD(T) on a cluster against r²SCAN+rVV10": {"on_each_member's_sign": {"agree": 2, "disagree": 0}, "on_each_pair's_order": {"agree": 0, "disagree": 0, "too_close_to_tell": 1}, "mean_difference": -0.145, "mean_absolute_difference_as_percent_of_the_mean_size": 15.7, "mean_absolute_difference_in_changes_between_members_as_percent_of_their_mean_size": null}, "RPBE against r²SCAN+rVV10": {"on_each_member's_sign": {"agree": 2, "disagree": 0}, "on_each_pair's_order": {"agree": 0, "disagree": 0, "too_close_to_tell": 1}, "mean_difference": -0.3, "mean_absolute_difference_as_percent_of_the_mean_size": 32.4, "mean_absolute_difference_in_changes_between_members_as_percent_of_their_mean_size": null}}}, {"quantity": "the saddle's energy from the gas, in eV", "methods_and_checks": ["Plane-wave PAW DFT on slabs in the DFT code, with no zero-point terms. A learned potential proposed the structures, r²SCAN+rVV10 converged them, and any other method is a single point on those. This sort of step missed our check against measurements. Against 4 measured apparent activation energies, of silanes with silica's OH and of water with Al–CH₃, with zero-point terms added, r²SCAN+rVV10 was off by 0.27 eV on average (31% of their mean size), and too low in 2. On the same structures the error was 0.26 eV (30%) in HSE06-D3(BJ), 0.28 eV (33%) in rev-vdW-DF2, 0.48 eV (56%) in RPBE. Of 5 differences over 0.3 eV between those cases, r²SCAN+rVV10 had the right sign in 3, and was off by 0.45 eV (55%) on average. One reference was measured in supercritical CO₂, and one is our slope through two measured rates. No barrier of a metal precursor, or on a nitride, was checked. As a rough test of energies, one molecule's ligand exchanges in r²SCAN+rVV10 released this share of a whole cycle's measured heat, which includes the film's condensation: 72% for Al₂O₃. RPBE has no dispersion term, so can put a state that dispersion binds, as it does a large adsorbed molecule, far too high. The methods' agreement is therefore also counted without it. A value “on a cluster” is a hybrid's on the slab, corrected to the named method on a cluster that is cut from it, and so isn't independent of that hybrid's."], "members": [{"member": "α-cristobalite SiO₂(101) with 4.9 single silanols per nm²", "r²SCAN+rVV10": -0.26, "CCSD(T) on a cluster": 0.02, "HSE06-D3(BJ)": -0.2, "rev-vdW-DF2": -0.21, "RPBE": 0.36, "ωB97M-V": 0.0}, {"member": "β-Si₃N₄(0001) with 6.0 NH₂ and 6.0 NH per nm²", "r²SCAN+rVV10": 0.02, "CCSD(T) on a cluster": 0.18, "HSE06-D3(BJ)": 0.06, "rev-vdW-DF2": 0.05, "RPBE": 0.58, "ωB97M-V": 0.17}], "agreement": {"margin": 0.03, "all methods but CCSD(T) on a cluster and RPBE": {"on_each_member's_sign": {"agree": 0, "disagree": 0, "too_close_to_tell": 2}, "on_each_pair's_order": {"agree": 1, "disagree": 0}}, "all methods": {"on_each_member's_sign": {"agree": 0, "disagree": 1, "too_close_to_tell": 1}, "on_each_pair's_order": {"agree": 1, "disagree": 0}}, "HSE06-D3(BJ) against r²SCAN+rVV10": {"on_each_member's_sign": {"agree": 1, "disagree": 0, "too_close_to_tell": 1}, "on_each_pair's_order": {"agree": 1, "disagree": 0}, "mean_difference": 0.05, "mean_absolute_difference_as_percent_of_the_mean_size": 35.7, "mean_absolute_difference_in_changes_between_members_as_percent_of_their_mean_size": 7.1}, "rev-vdW-DF2 against r²SCAN+rVV10": {"on_each_member's_sign": {"agree": 1, "disagree": 0, "too_close_to_tell": 1}, "on_each_pair's_order": {"agree": 1, "disagree": 0}, "mean_difference": 0.04, "mean_absolute_difference_as_percent_of_the_mean_size": 28.6, "mean_absolute_difference_in_changes_between_members_as_percent_of_their_mean_size": 7.1}, "ωB97M-V against r²SCAN+rVV10": {"on_each_member's_sign": {"agree": 0, "disagree": 0, "too_close_to_tell": 2}, "on_each_pair's_order": {"agree": 1, "disagree": 0}, "mean_difference": 0.205, "mean_absolute_difference_as_percent_of_the_mean_size": 146.4, "mean_absolute_difference_in_changes_between_members_as_percent_of_their_mean_size": 39.3}, "CCSD(T) on a cluster against r²SCAN+rVV10": {"on_each_member's_sign": {"agree": 0, "disagree": 0, "too_close_to_tell": 2}, "on_each_pair's_order": {"agree": 1, "disagree": 0}, "mean_difference": 0.22, "mean_absolute_difference_as_percent_of_the_mean_size": 157.1, "mean_absolute_difference_in_changes_between_members_as_percent_of_their_mean_size": 42.9}, "RPBE against r²SCAN+rVV10": {"on_each_member's_sign": {"agree": 0, "disagree": 1, "too_close_to_tell": 1}, "on_each_pair's_order": {"agree": 1, "disagree": 0}, "mean_difference": 0.59, "mean_absolute_difference_as_percent_of_the_mean_size": 421.4, "mean_absolute_difference_in_changes_between_members_as_percent_of_their_mean_size": 21.4}}}, {"quantity": "the adsorption energy, in eV", "methods_and_checks": ["Plane-wave PAW DFT on slabs in the DFT code, with no zero-point terms. A learned potential proposed the structures, r²SCAN+rVV10 converged them, and any other method is a single point on those. This sort of step missed our check against measurements. Against 4 measured apparent activation energies, of silanes with silica's OH and of water with Al–CH₃, with zero-point terms added, r²SCAN+rVV10 was off by 0.27 eV on average (31% of their mean size), and too low in 2. On the same structures the error was 0.26 eV (30%) in HSE06-D3(BJ), 0.28 eV (33%) in rev-vdW-DF2, 0.48 eV (56%) in RPBE. Of 5 differences over 0.3 eV between those cases, r²SCAN+rVV10 had the right sign in 3, and was off by 0.45 eV (55%) on average. One reference was measured in supercritical CO₂, and one is our slope through two measured rates. No barrier of a metal precursor, or on a nitride, was checked. As a rough test of energies, one molecule's ligand exchanges in r²SCAN+rVV10 released this share of a whole cycle's measured heat, which includes the film's condensation: 72% for Al₂O₃. RPBE has no dispersion term, so can put a state that dispersion binds, as it does a large adsorbed molecule, far too high. The methods' agreement is therefore also counted without it. A value “on a cluster” is a hybrid's on the slab, corrected to the named method on a cluster that is cut from it, and so isn't independent of that hybrid's."], "members": [{"member": "α-cristobalite SiO₂(101) with 4.9 single silanols per nm²", "r²SCAN+rVV10": -0.75, "CCSD(T) on a cluster": -0.62, "HSE06-D3(BJ)": -0.72, "rev-vdW-DF2": -0.64, "RPBE": -0.11, "ωB97M-V": -0.67}, {"member": "β-Si₃N₄(0001) with 6.0 NH₂ and 6.0 NH per nm²", "r²SCAN+rVV10": -0.43, "CCSD(T) on a cluster": -0.34, "HSE06-D3(BJ)": -0.43, "rev-vdW-DF2": -0.35, "RPBE": 0.26, "ωB97M-V": -0.37}], "agreement": {"margin": 0.03, "all methods but CCSD(T) on a cluster and RPBE": {"on_each_member's_sign": {"agree": 2, "disagree": 0}, "on_each_pair's_order": {"agree": 1, "disagree": 0}}, "all methods": {"on_each_member's_sign": {"agree": 1, "disagree": 1}, "on_each_pair's_order": {"agree": 1, "disagree": 0}}, "HSE06-D3(BJ) against r²SCAN+rVV10": {"on_each_member's_sign": {"agree": 2, "disagree": 0}, "on_each_pair's_order": {"agree": 1, "disagree": 0}, "mean_difference": 0.015, "mean_absolute_difference_as_percent_of_the_mean_size": 2.5, "mean_absolute_difference_in_changes_between_members_as_percent_of_their_mean_size": 9.4}, "rev-vdW-DF2 against r²SCAN+rVV10": {"on_each_member's_sign": {"agree": 2, "disagree": 0}, "on_each_pair's_order": {"agree": 1, "disagree": 0}, "mean_difference": 0.095, "mean_absolute_difference_as_percent_of_the_mean_size": 16.1, "mean_absolute_difference_in_changes_between_members_as_percent_of_their_mean_size": 9.4}, "ωB97M-V against r²SCAN+rVV10": {"on_each_member's_sign": {"agree": 2, "disagree": 0}, "on_each_pair's_order": {"agree": 1, "disagree": 0}, "mean_difference": 0.07, "mean_absolute_difference_as_percent_of_the_mean_size": 11.9, "mean_absolute_difference_in_changes_between_members_as_percent_of_their_mean_size": 6.2}, "CCSD(T) on a cluster against r²SCAN+rVV10": {"on_each_member's_sign": {"agree": 2, "disagree": 0}, "on_each_pair's_order": {"agree": 1, "disagree": 0}, "mean_difference": 0.11, "mean_absolute_difference_as_percent_of_the_mean_size": 18.6, "mean_absolute_difference_in_changes_between_members_as_percent_of_their_mean_size": 12.5}, "RPBE against r²SCAN+rVV10": {"on_each_member's_sign": {"agree": 1, "disagree": 1}, "on_each_pair's_order": {"agree": 1, "disagree": 0}, "mean_difference": 0.665, "mean_absolute_difference_as_percent_of_the_mean_size": 112.7, "mean_absolute_difference_in_changes_between_members_as_percent_of_their_mean_size": 15.6}}}, {"quantity": "the reaction energy, in eV", "methods_and_checks": ["Plane-wave PAW DFT on slabs in the DFT code, with no zero-point terms. A learned potential proposed the structures, r²SCAN+rVV10 converged them, and any other method is a single point on those. This sort of step missed our check against measurements. Against 4 measured apparent activation energies, of silanes with silica's OH and of water with Al–CH₃, with zero-point terms added, r²SCAN+rVV10 was off by 0.27 eV on average (31% of their mean size), and too low in 2. On the same structures the error was 0.26 eV (30%) in HSE06-D3(BJ), 0.28 eV (33%) in rev-vdW-DF2, 0.48 eV (56%) in RPBE. Of 5 differences over 0.3 eV between those cases, r²SCAN+rVV10 had the right sign in 3, and was off by 0.45 eV (55%) on average. One reference was measured in supercritical CO₂, and one is our slope through two measured rates. No barrier of a metal precursor, or on a nitride, was checked. As a rough test of energies, one molecule's ligand exchanges in r²SCAN+rVV10 released this share of a whole cycle's measured heat, which includes the film's condensation: 72% for Al₂O₃. RPBE has no dispersion term, so can put a state that dispersion binds, as it does a large adsorbed molecule, far too high. The methods' agreement is therefore also counted without it. A value “on a cluster” is a hybrid's on the slab, corrected to the named method on a cluster that is cut from it, and so isn't independent of that hybrid's."], "members": [{"member": "α-cristobalite SiO₂(101) with 4.9 single silanols per nm²", "r²SCAN+rVV10": 0.04, "HSE06-D3(BJ)": 0.06, "rev-vdW-DF2": 0.03, "RPBE": 0.17, "ωB97M-V": 0.05}, {"member": "β-Si₃N₄(0001) with 6.0 NH₂ and 6.0 NH per nm²", "r²SCAN+rVV10": 0.42, "HSE06-D3(BJ)": 0.45, "rev-vdW-DF2": 0.41, "RPBE": 0.46, "ωB97M-V": 0.39}], "agreement": {"margin": 0.03, "all methods but RPBE": {"on_each_member's_sign": {"agree": 1, "disagree": 0, "too_close_to_tell": 1}, "on_each_pair's_order": {"agree": 1, "disagree": 0}}, "all methods": {"on_each_member's_sign": {"agree": 1, "disagree": 0, "too_close_to_tell": 1}, "on_each_pair's_order": {"agree": 1, "disagree": 0}}, "HSE06-D3(BJ) against r²SCAN+rVV10": {"on_each_member's_sign": {"agree": 2, "disagree": 0}, "on_each_pair's_order": {"agree": 1, "disagree": 0}, "mean_difference": 0.025, "mean_absolute_difference_as_percent_of_the_mean_size": 10.9, "mean_absolute_difference_in_changes_between_members_as_percent_of_their_mean_size": 2.6}, "rev-vdW-DF2 against r²SCAN+rVV10": {"on_each_member's_sign": {"agree": 1, "disagree": 0, "too_close_to_tell": 1}, "on_each_pair's_order": {"agree": 1, "disagree": 0}, "mean_difference": -0.01, "mean_absolute_difference_as_percent_of_the_mean_size": 4.3, "mean_absolute_difference_in_changes_between_members_as_percent_of_their_mean_size": 0.0}, "ωB97M-V against r²SCAN+rVV10": {"on_each_member's_sign": {"agree": 2, "disagree": 0}, "on_each_pair's_order": {"agree": 1, "disagree": 0}, "mean_difference": -0.01, "mean_absolute_difference_as_percent_of_the_mean_size": 8.7, "mean_absolute_difference_in_changes_between_members_as_percent_of_their_mean_size": 10.5}, "RPBE against r²SCAN+rVV10": {"on_each_member's_sign": {"agree": 2, "disagree": 0}, "on_each_pair's_order": {"agree": 1, "disagree": 0}, "mean_difference": 0.085, "mean_absolute_difference_as_percent_of_the_mean_size": 37.0, "mean_absolute_difference_in_changes_between_members_as_percent_of_their_mean_size": 23.7}}}]}